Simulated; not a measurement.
{"formula": "Ca2Cu4AsP3", "space_group": "P-4m2", "property": "orbital make-up of the electronic states", "method": {"name": "r²SCAN, with Löwdin's projections of the states", "program": "our DFT code", "known_error": "In our tests on 61 crystals, our DFT code and VASP agreed within 0.05 eV on a centre and 1 point on a share nine times in ten, but another choice of orbitals often changes a share by 10 to 60% of itself, and typically moves a centre by 0.1 eV, or by 0.3 for an early metal's d and 0.7 for a metal's p."}, "notes": ["Our DFT code projects the states on free atoms' orbitals, made orthogonal by Löwdin's method, and our own script averages over energy, so counts and shares are approximate.", "A shell's centre is the mean energy of the middle 80% of its filled states, over all its element's atoms, and its marks are the means around their 10% and 90% points. Its count includes its share of the bonds, so a formally empty shell has one too.", "Energies are from the Fermi level, and states are counted down to −12 eV, or −17 for As 4s, As 4p and P 3p. A shell may have gaps between its marks, so its centre is a mean and needn't be a level. Weight in a distant band can pull a mark far out, and the centre too.", "Densities of states are of both spins, and are converged to about 5%, except beside narrow peaks and in dips. Those at the Fermi level are averaged over about 0.1 eV, so beside a steep edge they take in its tail.", "The rest of the states lies in shells that aren't named, such as most elements' outer s, or in no orbital, as between the atoms. Most metals' empty p shells aren't projected on, so their neighbours' counts and shares take in part of that weight.", "The empty d shell of Ca is projected on for the shares, and not for the counts.", "The d shell of Ca is wide enough to take in part of the neighbours' states, so its weight at the Fermi level can be too high."], "structure": {"cell": {"a": 4.039, "c": 9.905}, "sites": [["Ca", "2g", 0, 0.5, 0.2395], ["Cu", "1a", 0, 0, 0], ["Cu", "1b", 0.5, 0.5, 0], ["Cu", "2g", 0, 0.5, 0.637], ["As", "1c", 0.5, 0.5, 0.5], ["P", "1d", 0, 0, 0.5], ["P", "2g", 0, 0.5, 0.8667]], "relaxed_in": "r²SCAN", "starting_structure": "a calculated one from the Alexandria database"}, "values": {"filled_shells": {"Cu 3d": {"electrons_per_atom": 9.7, "centre_eV": -3.47, "lower_mark_eV": -4.8, "upper_mark_eV": -2.0}, "As 4s": {"electrons_per_atom": 1.8, "centre_eV": -11.37, "lower_mark_eV": -13.9, "upper_mark_eV": -3.5}, "As 4p": {"electrons_per_atom": 3.9, "centre_eV": -4.24, "lower_mark_eV": null, "upper_mark_eV": -0.9}, "P 3p": {"electrons_per_atom": 4.3, "centre_eV": -3.76, "lower_mark_eV": -6.2, "upper_mark_eV": -0.8}}, "states_at_the_fermi_level_per_eV_per_atom": 0.27, "mean_states_per_eV_per_atom_in_ranges_from_the_fermi_level": {"−1.5 to 0 eV": 0.43, "−0.3 to 0 eV": 0.3, "0 to 0.3 eV": 0.22, "0 to 1.5 eV": 0.13}, "shares_at_the_fermi_level_percent": {"P 3p": 42, "Cu 3d": 24, "As 4p": 15, "Ca 3d": 9, "As 4s": 2, "the rest": 8}, "states_at_the_fermi_level_per_eV_per_atom_of_its_element": {"Ca 3d": 0.12, "Cu 3d": 0.17, "As 4s": 0.043, "As 4p": 0.42, "P 3p": 0.38}}, "ground_state": {"method": "r²SCAN", "program": "our DFT code", "energy_above_hull_meV_per_atom": 37, "magnetic_order": "none"}, "notes_on_the_results": {"notes": ["Part of As 4p lies far down, among the s bands, which pull its lower mark down to −8.1 eV, so that isn't given as a value.", "Within 1.5 eV of the Fermi level the density of states, per eV and atom and averaged over about 0.1 eV, is highest (0.62) at the lower end of that range. Within 1.5 eV of the Fermi level it is lowest (0.083) at +0.95 eV."]}, "run_times": {"this_property": ["Our DFT code, r²SCAN single point with density of states, 2 runs (10 atoms, 324 k-points, 1,792-point k-mesh for the density of states): 24 to 29 s each on 16 vCPUs (AMD EPYC).", "Of these, the runs added for the analysis of the shells (methods run: r²SCAN) used 6.4 vCPU-minutes.", "Of these, the runs added for the analysis of the Fermi level (methods run: r²SCAN) used 7.7 vCPU-minutes.", "A calculation may also rest on runs that weren't added for it."]}}